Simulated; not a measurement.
{"step": "SiH3OC(CF3)(CHC(CF3)(O))* → hfac* + SiH3*", "abbreviations": {"hfac": "hexafluoroacetylacetonate, C5HO2F6"}, "face": "Ir(211)", "about": "Part of a network of reactions for the thermal atomic layer deposition of Ir on itself. The slab was cut from the crystal at rev-vdW-DF2's lattice (a = 3.859 Å), and is 8.5 Å thick, with its lowest 50% of atoms held. It has (111) terraces three atoms wide, between (100) steps. In rev-vdW-DF2's tests of this slab with Cl, CO and an adatom, a finer k-mesh than the energies' moved an energy of adsorption by up to 0.008 eV (0.4%), a wider cell (where the site was the same) by 0.009 eV (0.5%), and more held layers by 0.02 eV (1.2%), where the percentages are of those energies' mean size.", "method": "Plane-wave PAW DFT in our DFT code. rev-vdW-DF2 made the structures and vibrations, from starts that learned potentials proposed, and r²SCAN+rVV10, optB88-vdW and RPBE are single points on those structures. optB88-vdW is close kin to rev-vdW-DF2, so their agreement shows little, and RPBE has no dispersion, so it binds large fragments too weakly. A star marks what is adsorbed. Each fragment is alone in its cell on a clean face, where a film that grows is crowded and rough. Energies are electronic, with no zero-point energy unless they say so. The slab is Ir120, with its lowest 60 atoms held, in a cell of 1.82 nm² by 27.5 Å, with a dipole correction. Its k-mesh is 2×2 shifted for structures and 2×2 shifted for energies, which are extrapolated from a Gaussian smearing of 0.2 eV. Each energy had a search for lower electronic states. rev-vdW-DF2's also tested for a magnet, and the other methods have spin only where it found one. Wavenumbers are with the slab held still, so by the reduced mass the stretch of a bond to one of its atoms is too low, by up to about half where that atom is much the lighter. Reactants and products are each at their lowest found, and apart, from runs that aren't among those timed here. For a metal complex that any cycle doses, a whole silane, H2, O2, O3 and N2O, that is only among the forms in which it lands from the gas. Free molecules and solids were relaxed in rev-vdW-DF2 too, in cells and meshes of their own, and each method has one cutoff for them and the slab. Atoms count as bonded within 1.22 times the sum of their covalent radii plus 0.1 Å, and hollows of different stacking aren't told apart.", "search": "The learned potential PET-MAD began 36 scans and 80 guesses with the bonds half made, and refined the lowest. Another learned potential climbed from 32 copies of the lowest tops. DFT tried 1 of the lowest paths, and a lower one may exist. Moves between sites and conformers are taken to be faster than the step. One calculator jumped between all these structures, which is the likely cause of any warning on its trajectory's energy.", "known_errors": ["Against 15 barriers of small molecules on Ru, Rh, Ir and NiAl, derived from measurements (three are those of functionals that match molecular beams, one of them RPBE), the mean absolute error was 0.41 eV (46% of the mean size) in rev-vdW-DF2, 0.50 (55%) in r²SCAN+rVV10, 0.35 (39%) in optB88-vdW and 0.16 (18%) in RPBE. On average rev-vdW-DF2 put the 7 from the gas 0.56 eV (77%) too low, the 5 splittings on the surface 0.29 eV (31%) too low and the 3 recombinations 0.28 eV (22%) too high. In rev-vdW-DF2, 29 differences between them of over 0.2 eV (0.87 on average) were 58% off, and 86% had the right sign. So rev-vdW-DF2 missed our pass mark (0.2 eV and 25%, with differences under 50% off and 85% right in sign). RPBE met it. Trends between faces are barely tested. No measured case had a halogen, a precursor or a large ligand, or was on Mo or a silicide.", "A random 162 steps were searched again on PET-MAD alone, about three times as hard and from another seed. In rev-vdW-DF2 its top was over 0.1 eV lower (about 14% of a typical barrier) in 24, and that much higher in 11. Only 10 of the lower ones were converged saddles that lead to the products, and those were at most 0.5 eV lower.", "As a test of the program alone, VASP made r²SCAN+rVV10 single points on the same structures for 1099 steps of smaller fragments without spin. Its barriers differed from our DFT code's by a mean 0.004 eV (0.6% of their mean size), and by at most 0.03."], "outcome": "On the lowest proposed path DFT couldn't converge this step's saddle, so the barrier is only an estimate, which may be too high or too low. The top is no stationary point: DFT relaxed it with its reacting coordinates held where PET-MAD's path was highest, and with springs on any other bond within the adsorbate that was about to part. Its distances from the slab were held too, as a first relaxation slid away from that point or was otherwise unsound. ", "in_rev-vdW-DF2": {"apart": {"SiH3OC(CF3)(CHC(CF3)(O))*": "O to 1 Ir; C to 1 Ir (×3)", "hfac*": "O to 1 Ir (×2); C to 1 Ir (×2)"}, "at_the_top": {"bonds_to_the_slab_Å": {"O1–Ir(s)": [2.16], "C3–Ir(s)": [2.15], "C5–Ir(s)": [2.15], "Si7–Ir(s)": [2.5], "H10–Ir(s)": [1.72]}, "own_bonds_Å": {"O1–C2": 1.26, "C2–C3": 1.43, "C3–C5": 1.5, "C5–O6": 1.31, "O6–Si7": 2.19, "Si7–H8": 1.49, "Si7–H9": 1.49, "Si7–H10": 1.78, "C5–C11": 1.56, "C11–F12": 1.4, "C11–F13": 1.34, "C11–F14": 1.33, "C2–C15": 1.54, "C15–F16": 1.35, "C15–F17": 1.35, "C15–F18": 1.34}, "bader_charge_e": -0.27, "bader_charges_e": {"O1": -1.05, "C2": 0.85, "C3": -0.12, "C5": 0.7, "O6": -1.15, "Si7": 2.18, "C11": 1.73, "F12": -0.62, "F13": -0.62, "F14": -0.64, "C15": 1.79, "F16": -0.62, "F17": -0.62, "F18": -0.62}, "work_function_eV": {"clean": 5.53, "with_it": 5.46}, "d_band_centre_of_the_bonded_atoms_when_clean_eV": -1.91, "largest_move_of_a_slab_atom_Å": 0.13, "structure_Å": "O1 0.00 0.00 1.99; C2 -0.01 -1.15 2.49; C3 0.83 -2.24 2.12; H4 0.53 -3.21 2.54; C5 2.32 -2.02 2.04; O6 2.93 -0.88 2.23; Si7 2.37 1.20 1.85; H8 3.77 1.69 1.71; H9 1.83 1.36 3.22; H10 1.59 2.74 1.40; C11 3.12 -3.22 2.65; F12 2.47 -4.45 2.46; F13 3.21 -3.09 3.98; F14 4.34 -3.35 2.14; C15 -0.97 -1.34 3.68; F16 -0.29 -1.86 4.73; F17 -1.96 -2.21 3.35; F18 -1.52 -0.18 4.05; Ir(s) 0.87 0.34 0.05; Ir(s) 1.50 -2.33 0.08; Ir(s) 0.51 3.03 0.08"}}, "notes": ["SiH3* has no energy, as it relaxed to SiH* + 2 H*.", "SiH3OC(CF3)(CHC(CF3)(O))* is taken as it lands from the gas, with no full bond from its Si to the slab. A form with one may be much lower, and may be the one in which it lands on another face.", "Whatever has over nine atoms other than H is in a wider cell than the rest. Each energy is taken against its own cell's clean slab.", "Past the top further bonds part, to give hfac* + SiH* + 2 H*, so the path doesn't end at the equation's products, and any backward rate follows only from detailed balance."], "doubts": ["Some of these results are doubtful; see the notes after them."], "notes_on_the_results": {"doubts": ["On PET-MAD the molecule broke as it landed in 81 of 112 tries, so it probably also has a faster way to split than this one."]}, "run_times": ["a search for a fragment's poses with the learned potential PET-MAD (138 atoms): 3,165 s on 16 vCPUs (Intel Xeon).", "a search for a step's saddles with the learned potential PET-MAD (138 atoms): 5,967 s on 16 vCPUs (AMD EPYC).", "rev-vdW-DF2 search for a saddle and its ends in our DFT code, with the learned potential PET-MAD choosing the steps (138 atoms): 14,314 s on 16 vCPUs (AMD EPYC).", "rev-vdW-DF2 relaxation of a slab in our DFT code (120 atoms): 117 s on 16 vCPUs (AMD EPYC).", "rev-vdW-DF2 single point on a slab in our DFT code, with a search for lower electronic states, 3 runs (120 to 138 atoms): 104 to 880 s each on 16 vCPUs (AMD EPYC).", "r²SCAN+rVV10 single point on a slab in our DFT code, with a search for lower electronic states, 2 runs (120 to 138 atoms): 265 to 311 s each on 16 vCPUs (AMD EPYC).", "optB88-vdW single point on a slab in our DFT code, with a search for lower electronic states, 2 runs (120 to 138 atoms): 120 to 121 s each on 16 vCPUs (AMD EPYC).", "RPBE single point on a slab in our DFT code, with a search for lower electronic states, 2 runs (120 to 138 atoms): 76 to 96 s each on 16 vCPUs (AMD EPYC).", "searches for saddles and their ends with a learned potential, and not DFT (138 atoms): 26 s on one shared H100.", "rev-vdW-DF2 relaxation of a held top in our DFT code, with the learned potential PET-MAD choosing the steps (138 atoms): 441 s on 16 vCPUs (AMD EPYC).", "rev-vdW-DF2 force constants of an adsorbate by finite differences in our DFT code, 3 runs (138 atoms): 1,402 to 3,751 s each on 16 vCPUs (AMD EPYC, Intel Xeon)."]}